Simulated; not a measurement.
{"formula": "HfZrO4", "space_group": "Cmmm", "property": "point defect", "of": {"defect": "interstitial Hf"}, "method": {"name": "HSE06 supercell at one k-point, with the atoms relaxed from where r²SCAN left them after a search in PBEsol, and corrected for its size, with r²SCAN's changes of energy in a larger supercell of 144 atoms", "program": "VASP 6.6.1, with our DFT code for the band gap and the permittivities, and pydefect 0.10.1 for the correction", "known_error": "This sort of defect wasn't checked systematically, but donors' levels deeper than 0.1 eV were 0.3 eV from measured ones on average, and anion vacancies' 0.5 eV; those tests had no larger supercell and no relaxation in the hybrid."}, "notes": ["Charges from +4 to −4 were calculated, in a supercell of 72 atoms whose images lie 9.7 Å apart. There, at one mean-value k-point, away from Γ, VASP relaxed 37 defect structures with PBEsol, and then, with r²SCAN, the best at each charge that the defect held. A relaxation stops, often at its first step in the second functional, once it is predicted to gain under 4 meV more in the first or 8 meV in the second, and that gain is counted. One that runs out of steps may have up to 50 meV left. The size correction (after Kumagai and Oba) uses a static permittivity of 27 to 32 by axis.", "Each charge's spin was chosen in PBEsol, at a k-point that splits degenerate levels, so a higher one may be the true one. Only its likeliest places were calculated, so a lower one may have been missed. Only the nearest neighbours are listed, so longer bonds may be left out.", "The remaining notes are on the crystal's structure and ground state.", "The gap in r²SCAN is typically 20 to 30% too narrow, by our tests."], "caution": "Some of these results are doubtful; see the notes after them.", "values": {"host_band_gap_eV": 5.31, "stable_charges": null, "transition_levels": [{"charges": "+4/+3", "above_valence_band_eV": 3.94, "below_conduction_band_eV": 1.36}, {"charges": "+3/+2", "above_valence_band_eV": 3.95, "below_conduction_band_eV": 1.36}, {"charges": "+2/0", "above_valence_band_eV": 4.7, "below_conduction_band_eV": 0.6}, {"charges": "0/-1", "above_valence_band_eV": 4.83, "below_conduction_band_eV": 0.48}, {"charges": "-1/-3", "above_valence_band_eV": null, "below_conduction_band_eV": null}, {"charges": "-3/-4", "above_valence_band_eV": null, "below_conduction_band_eV": null}], "capture_of_a_carrier": {"charge_before": 3, "captures": "hole", "zero_phonon_line_eV": 3.94, "relaxation_energy_eV": 0.98, "mean_phonon_energy_meV": 69, "huang_rhys_factor": 14.3, "classical_barrier_to_nonradiative_capture_eV": 2.24, "emission_peak_if_radiative_eV": 2.96, "emission_width_at_300_K_eV": 0.66}}, "structure": {"cell": {"a": 6.856, "b": 6.871, "c": 3.238}, "sites": [["Hf", "2a", 0, 0, 0], ["Zr", "2c", 0.5, 0, 0.5], ["O", "4g", 0.3043, 0, 0], ["O", "4j", 0, 0.1935, 0.5]], "relaxed_in": "r²SCAN", "starting_structure": "a calculated one from the Materials Project"}, "ground_state": {"method": "r²SCAN", "program": "our DFT code", "energy_above_hull_meV_per_atom": 52, "magnetic_order": "none"}, "notes_on_the_results": {"notes": ["VASP then relaxed the perfect cell and nine of the defect's structures in HSE06, on the same lattice. The perfect cell's atoms moved by up to 0.01 Å, which gained 0.01 eV, and the defect's structures were given the same moves beforehand. The valence-band top is the perfect cell's highest level, moved by r²SCAN's step from its k-point to the true top. The gap of 5.31 eV is HSE06's by our DFT code on r²SCAN's structure, plus the 0.01 eV by which relaxing widened it at the cell's k-point. These values leave out spin–orbit coupling, which hardly changes the ground state's gap.", "The study in r²SCAN has these doubts. At a charge of −3, but for the move of the conduction-band bottom to HSE06's, electrons are bound hardly more deeply than in the perfect crystal, if at all, and may lie on the host. So that charge isn't counted. Whether a charge more negative than −1 is stable isn't known, since that turns on an energy that this method can't give. The hybrid started only from its structures, so a level beside a charge of −3 isn't settled here either.", "With r²SCAN, VASP also relaxed the states that are stable or nearly so in a larger supercell, of 144 atoms whose images lie 13.7 Å apart, and corrected them likewise. That changed their energies by −0.03 eV at +4, +0.03 eV at +3, +0.07 eV at +2, +0.03 eV at +1, +0.07 eV at 0, −0.02 eV at −1, −0.05 eV at −2, +0.10 eV at −3 and +0.22 eV at −4. HSE06 wasn't run in that cell, and its energies at those charges are given the same changes. A still larger cell might move a level by up to as much again, either way.", "As the Fermi level rises through the gap, the defect's charge seems to go from +4 to +3, then +2, then 0, then −1, then −3, then −4. (+4/+3) lies 3.94 eV above the valence-band top and 1.36 eV below the conduction-band bottom. (+3/+2) lies 3.95 eV above the valence-band top and 1.36 eV below the conduction-band bottom. (+2/0) lies 4.70 eV above the valence-band top and 0.60 eV below the conduction-band bottom. It takes more than one electron at once, but there the charge +1 lies 0.10 eV higher, so near that a negative U isn't shown. (0/−1) lies 4.83 eV above the valence-band top and 0.48 eV below the conduction-band bottom. (−1/−3) isn't settled, and came out 5.03 eV above the valence-band top and 0.28 eV below the conduction-band bottom. It takes more than one electron at once, but there the charge −2 lies 0.08 eV higher, so near that a negative U isn't shown. (−3/−4) isn't settled, and came out 5.21 eV above the valence-band top and 0.10 eV below the conduction-band bottom.", "Counting from the valence-band top, the study from r²SCAN's energies, in HSE06's gap of 5.30 eV on r²SCAN's structure, has (+4/+2) at 3.83 eV; (+2/0) at 4.61 eV; (0/−1) at 4.74 eV; (−1/−3) at 4.88 eV; (−3/−4) at 5.11 eV. Not all of that study's levels are settled.", "At a charge of +4, it has 6 O at 1.99 to 2.09 Å. At a charge of +3, with one unpaired electron and 80% of the atoms' spin on one Hf and two Zr, it has 6 O at 2.02 to 2.13 Å. At a charge of +2, it has 6 O at 2.06 to 2.16 Å. At a charge of 0, it has 6 O at 2.21 Å. At a charge of −1, with one unpaired electron and 75% of the atoms' spin on two Zr and one Hf, it has 6 O at 2.20 to 2.25 Å.", "The defect's own relaxation in HSE06 gained 0.03 eV at +4, 0.02 eV at +3, 0.01 eV at +2, 0.02 eV at +1, 0.01 eV at 0, 0.11 eV at −1, 0.11 eV at −2, 0.02 eV at −3 and 0.03 eV at −4.", "At a charge of +3 the defect can capture a hole from the valence-band top, which frees 3.94 eV. The atoms then move, by 2.5 amu^½ Å in mass-weighted distance, and give 0.98 eV to phonons, so the emission peaks at 2.96 eV. Of that relaxation, 0.37 eV is the correction for the cell's size, mostly for the ions' polarisation beyond it. The motion and its forces are only those within the cell. By the forces that set off that motion, the phonons' mean energy is 69 meV, and so the Huang–Rhys factor is 14. That makes the band 0.61 eV wide at half its height in the cold, and 0.66 eV at 300 K. The two states' parabolas cross 2.2 eV up, which is the classical barrier to capture without light. Any error in HSE06's gap passes into these energies. Stiff modes rule the phonons' mean energy, so the Huang–Rhys factor is a lower bound. In our one test, HSE06 put the emission of C in GaN 0.6 eV too low.", "Where Hf has a partly filled d or f shell, its levels are less sure, since its starting structures and spins are r²SCAN's, and a hybrid too can misplace such a shell. That near the conduction-band bottom, and at so high a charge, (−1/−3) and (−3/−4) may not lie in the gap at all, given the error of the correction for the cell's size.", "The charge +3 is stable by only 0.01 eV, which is within this method's error, so it may not be stable at all. HSE06 often makes so wide a gap too narrow, by a few tenths of an eV or, in the widest, by over 2 eV, so levels may lie further from one edge or both than is given, and one just inside the true gap may be missed.", "The remaining notes are on the crystal's structure and ground state.", "Another structure of this formula, one from the Materials Project in space group I4_1md, lies 15 meV per atom below the crystal."]}, "run_times": {"this_property": ["Our DFT code, r²SCAN single point (6 atoms, 128 k-points): 6 s on 4 vCPUs (AMD EPYC).", "Our DFT code, HSE06 single point (6 atoms, 64 k-points): 6 s on 16 vCPUs (AMD EPYC).", "Our DFT code, r²SCAN single point with band energies (6 atoms, 216 k-points, bands at 4 k-points): 4 s on 4 vCPUs (AMD EPYC).", "Our DFT code, r²SCAN DFPT Γ-point phonons, permittivity and Born charges with their ground state (6 atoms, 128 k-points, 128-point k-mesh for the density and further k-points of its own for the field's response): 28 s on 4 vCPUs (AMD EPYC).", "pydefect, finite-size charge corrections, 57 runs: 2 to 4 s each on 4 vCPUs, summing to 2.4 min.", "Its runs, timed or not, include those on the perfect crystal, and the semilocal search for the defect's structures."]}}